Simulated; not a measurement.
{"formula": "CdZn3Se4", "space_group": "Amm2", "property": "refractive index and optical absorption", "method": {"name": "r²SCAN+rVV10 by independent particles, moved to HSE06's gap, without excitons, local fields, phonons or spin–orbit coupling", "program": "dft", "known_error": "In our tests on 54 crystals with direct gaps over 1.2 eV, it missed the refractive index measured below the gap by 3% on average, while Abbe numbers were about a quarter too high, and absorption near the edge was often only half the measured."}, "notes": ["The onsets share the error of HSE06's gap. In our tests on 150 semiconductors to which it gave 1 to 4 eV, HSE06 missed the measured gap by 0.3 eV on average, and was up to about 1 eV too narrow in ionic ones.", "The remaining notes are on the crystal's structure and ground state.", "The gap in r²SCAN+rVV10 is typically 20 to 30% too narrow, by our tests."], "caution": "Some of these results are doubtful; see the notes after them.", "structure": {"cell": {"a": 4.057, "b": 8.147, "c": 11.548}, "sites": [["Cd", "2a", 0, 0, 0], ["Zn", "2a", 0, 0, 0.4969], ["Zn", "4e", 0.5, 0.2486, 0.2477], ["Se", "2b", 0.5, 0, 0.3722], ["Se", "2b", 0.5, 0, 0.8606], ["Se", "4d", 0, 0.2381, 0.6284]], "relaxed_in": "r²SCAN+rVV10", "starting_structure": "a calculated one from the Materials Project"}, "values": {"refractive_index_at_long_wavelengths": 2.48, "electronic_permittivity": 6.15, "refractive_index_at_589_nm": 2.75, "refractive_index_at_589_nm_by_polarisation": {"along a": 2.75, "along b": 2.76, "along c": 2.74}, "birefringence_at_long_wavelengths": 0.009, "birefringence_at_589_nm": 0.012, "abbe_number": null, "onset_of_direct_absorption_at_1_per_μm_eV": 2.12, "onset_above_band_gap_eV": 0.09, "onset_of_direct_absorption_at_10_per_μm_eV": 3.5, "direct_absorption_at_589_nm_per_μm": 0.85, "efficiency_of_an_ideal_solar_cell_0.5_μm_thick_by_direct_absorption_percent": 19.5}, "ground_state": {"method": "r²SCAN+rVV10", "program": "dft", "energy_above_hull_meV_per_atom": 19, "magnetic_order": "none"}, "notes_on_the_results": {"notes": ["Every transition is moved up by 0.57 eV, which makes the least direct gap 2.03 eV, as in HSE06. That is also its band gap.", "The transition across r²SCAN+rVV10's least direct gap, at Γ, is allowed: its Kane energy 2|p|²/m is 3.28 eV, as a mean over polarisations (9.8 along a, 0.00 along b and 0.00 along c). Another strong transition lies only 0.09 eV higher, and isn't counted.", "Some polarisation reaches 1 per μm at 2.06 eV, and at 2.16 eV all of them do, a spread of 0.10 eV. By axis, it is first reached at 2.06 eV along a, 2.14 eV along b and 2.16 eV along c.", "Up to 9 eV, the mean ε₂, smoothed, has peaks of 15 at 6.3 eV and 8.7 at 7.9 eV.", "Light of 589 nm lies above the direct gap, so the index there is the real part of a complex one, which we haven't tested and which can change fast with the wavelength. The mean index rises by 0.1073 from 656 to 486 nm, for an Abbe number of 16.3, which doesn't count, since the crystal absorbs at or near those wavelengths.", "Sunlight (AM1.5G) offers 13.9 mA/cm² above the band gap of 2.03 eV, of which a film 500 nm thick on a mirror, with no reflection at its front, absorbs 12.3. With only the radiative loss of a perfect absorber with that gap, a film's efficiency would be 19.5%.", "Spin–orbit coupling, which is left out, narrows the band gap by 0.10 eV, and may move the onsets by as much.", "The remaining notes are on the crystal's structure and ground state.", "Another structure of this formula, one from the Materials Project in space group P-43m, lies 6 meV per atom below the crystal."]}, "run_times": {"this_property": ["HSE06 single point with band energies (8 atoms, 105 k-points, bands at 2 k-points): 38 s on 16 vCPUs (AMD EPYC).", "r²SCAN+rVV10 single point with independent-particle optics, 2 runs (8 atoms, 96 k-points): 26 s (1 k-point for the optics, 13 empty bands) and 3.7 min (36 empty bands) on 4 vCPUs (AMD EPYC).", "Together these used 27 vCPU-minutes."]}}